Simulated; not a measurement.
{"formula": "Y2GaSnGe", "space_group": "Pmmn", "property": "barrier to an atom's migration", "of": {"atom": "Y", "mechanism": "interstitial", "path": "the easiest"}, "method": {"name": "a search for hops in the learned potential PET-MAD, which gave no path to be calculated in r²SCAN", "program": "UPET 0.3.1 and ASE 3.30", "known_error": "For self-interstitials in our tests, plain r²SCAN was within 0.06 eV of the measured barrier in four pure metals, and 0.8 eV above it in platinum."}, "notes": ["The search ran in the learned potential PET-MAD, in a supercell of 60 atoms that repeats every 10.7 Å, with the crystal's lattice held. The interstitial and its saddles were then relaxed again in a cell of 240 atoms (17.9 Å), whose energies are given.", "Within one search, any second potential only recalculates the energies, with no atom moved, and its figures aren't given here.", "The values leave out spin–orbit coupling."], "values": {"barrier_eV": null}, "structure": {"origin_choice": 2, "cell": {"a": 4.236, "b": 8.656, "c": 6.337}, "sites": [["Y", "4e", 0.25, 0.5325, 0.2468], ["Ga", "2a", 0.25, 0.25, 0.5523], ["Sn", "2b", 0.25, 0.75, 0.7276], ["Ge", "2a", 0.25, 0.25, 0.9445]], "relaxed_in": "r²SCAN", "starting_structure": "a calculated one from the Alexandria database"}, "ground_state": {"method": "r²SCAN", "program": "dft", "energy_above_hull_meV_per_atom": 69, "magnetic_order": "none"}, "notes_on_the_results": {"notes": ["No barrier is given, since in the learned potential PET-MAD the extra Y takes a site of Sn and pushes that atom out, which would then move on in its place.", "The interstitial can rest in several forms. The lowest turned up only along one of the paths, and is at (0.75, 0.25, 0.24), with 2 Ge at 2.76 to 2.81 Å, 1 Ga at 2.79 Å and 1 Sn at 2.90 Å (3 atoms of Ga and Sn have moved up to 2.6 Å). Form A, which is 0.72 eV higher, is at (0.75, 0.16, 0.20), with 3 Ge at 2.81 to 3.24 Å, 1 Sn at 2.83 Å, 3 Y at 3.06 to 3.25 Å and 2 Ga at 3.07 Å (1 atom of Sn has moved 1.9 Å). Form B, which is 0.88 eV higher, is at (0.08, 0.21, 0.52), with 1 Ge at 2.75 Å, 2 Sn at 2.89 to 3.08 Å, 2 Ga at 2.97 to 3.17 Å and 4 Y at 3.02 to 3.33 Å (2 atoms of Ga and Sn have moved up to 3.2 Å).", "Energies are counted from the interstitial's lowest form. The interstitial's lowest hops are one from form B to form B, of 4.23 Å, with its saddle at 2.07 eV; one from form A to form B, in which 2 atoms move together, by 3.01 and 2.54 Å, at 2.08 eV; one from form A to form B, in which 2 atoms move together, by 3.54 and 3.01 Å, at 2.08 eV; one from form A to form B, in which 2 atoms move, but not in step, by 3.01 and 2.83 Å, at 2.14 eV; one from form A to form A, of 4.25 Å, at 2.16 eV. Of 40 candidate hops, 28 were followed to a saddle, and 7 of those proved to be several hops in a row.", "As the potential relaxes them, without DFT, the hops that it followed to a saddle cross the crystal in the ab plane at 2.07 eV, which fails a check and may be far off. That figure doesn't count as a value. As the potential relaxes it, a form of the interstitial has equivalent places 0.7 Å apart, which the search counts as one. No saddle was sought for the step between them, so if the path needs that step, the barrier may be higher. Halfway along, and roughly relaxed by the potential in the smaller cell, one hop whose saddle wasn't reached lies at 1.73 eV. The search broke down there, so that is no result. Its band had its highest image at 2.44 eV when given up, which is no result either. Every barrier, place, length and energy here, but the perfect crystal's, comes from structures that the learned potential relaxed and DFT didn't."]}, "run_times": {"this_property": ["The learned potential PET-MAD, relaxations and nudged elastic bands for an interstitial's hops, then single points of the smaller cell in PET-OMat (61 atoms, at least 28 paths, minima and saddles relaxed again with 241 atoms): 4.5 h on 16 vCPUs (Intel Xeon)."]}}